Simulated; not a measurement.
{"material": "amorphous Al₀.₉Si₀.₁O₁.₅₅ on monolayer MoS₂", "family": "amorphous insulators on monolayer channels", "design": {"channel": "MoS2", "host": "Al", "guest": "Si", "share": 0.1, "nitrogen": 0}, "what": "one periodic stack of amorphous Al₀.₉Si₀.₁O₁.₅₅ and monolayer MoS₂, with two interfaces", "formula": "Al48Mo12H8O86S24Si5", "method": "A stack is periodic, with one perfect trigonal prismatic sheet of 12 formula units between the two faces of a film of the insulator. The film was melted and quenched alone by the learned potential PET-MAD, with every mass set to 25 u, and four hydrogens on each face, which extra anions balance (two H₂O in an oxide). Restraints kept it within 21 Å, the anions apart, and each hydrogen on an anion near its face. That potential, with D3's dispersion, laid the sheet on the film and set the stack's height. Then r²SCAN+rVV10 relaxed its atoms for up to about eight steps at Γ, and r²SCAN at one other k-point lined up the sheet and the film's middle by the potentials at their atoms. The insulator's edges are medians over 6 cells of the glass alone, which PET-MAD quenched and r²SCAN relaxed. They are from PBE0 with 1/ε∞ of exact exchange, in one snapshot of PET-MAD's zero-point and 300 K vibrations. The sheet is cut from the 2H crystal, as r²SCAN+rVV10 relaxes that. Its edges are the free sheet's in HSE06, each moved as spin–orbit coupling moves r²SCAN's. The code is our DFT code, but for the crystal, the spin–orbit shifts and the glass's ε∞, which are VASP's.", "check_against_measurements": {"summary": "This method failed its check, against 20 barriers for holes by photoemission on MoS₂ and WS₂ of one or more layers. A change of insulator was 1.31 eV off (root mean square), where 0.5 was allowed and predicting no change gives 1.28. The values were 1.0 eV off, and the worst, one each of TiO₂ and ZnO, 2.5 eV. Three changes of channel on silica were 0.95 eV off, against 0.57. Six conduction edges by internal photoemission were from 0.4 eV too low to 1.4 eV too high. These figures are from before hydrogen was tethered to the anions in the melt. The channel's gap, which the barrier for electrons subtracts, is unchecked, as are the density, the permittivity and the bonds.", "properties": {}}, "caveats": ["The barriers rest on the dipoles of the film's faces, which the potential and the assumed amount of hydrogen set, and the standard errors leave that out. The potential feels no long-range field, and nothing keeps a film unpolarised. So a stack's barriers are for the film's middle, between faces whose own can differ by 2 eV. An insulator that is grown on a sheet may meet it quite differently, and its screening of the sheet's gap isn't included.", "A stack has a gap if r²SCAN gives it over 0.3 eV at its one k-point. The others are averaged in, and the mean is unsound if they are the majority.", "By our own rule, a cell is partly crystallised if its cations' strongest Bragg peak is over half a perfect crystal's. Glassy ones have 0.15 to 0.4 of it, and some lie between.", "The hybrid's gaps of these glasses can miss those of real films by about 2 eV either way. Silica's is 9.9 eV against a measured 8.9 (Afanas'ev and Stesmans, 2000).", "The quick quench leaves defects in some films, such as molecules of water, or silicon with under four anions."], "against_photoemission": "This very pair wasn't compared. In the check's Al₂O₃ on monolayer MoS₂, the insulator's conduction edge over the channel's valence edge is 0.31 eV above one group's measured value, and the barrier for holes is 0.61 eV below one group's measured value. In the check's Al₂O₃ on multilayer MoS₂, the barrier for holes is within 0.1 eV of the median of 2 series of measurements (whose values span 0.0 eV). This design may miss by another amount.", "this_stack": {"electron_barrier_ev": 3.056, "hole_barrier_ev": 2.356, "r2scan_gap_at_one_k_point_ev": 2.112}, "mean_of_all_stacks": {"electron_barrier_ev": 2.231, "hole_barrier_ev": 3.182, "percent_with_a_gap": 93.75}, "partly_crystallised": false, "strongest_bragg_peak_of_the_cations": 0.265, "closest_pair_across_without_hydrogen": {"atoms": "S–O", "angstrom": 3.06}, "hydrogens_on_no_anion": 0, "oxygens_with_two_or_more_hydrogens": 1, "silicons_with_under_four_anions": 0, "quench_ps": 14.4, "structure_from_learned_potential": {"lattice_angstrom": [[11.0, 0.0, 0.0], [-5.5, 9.526, 0.0], [0.0, 0.0, 25.501]], "sites_fractional": [["Mo", 0.1667, 0.6762, 0.0509], ["S", 0.8343, 0.3443, 0.9906], ["S", 0.8344, 0.3449, 0.1124], ["Mo", 0.3341, 0.011, 0.0508], ["S", 0.9998, 0.6772, 0.9902], ["S", 0.001, 0.6777, 0.1122], ["Mo", 0.1675, 0.1771, 0.0514], ["S", 0.8334, 0.8435, 0.9908], ["S", 0.8348, 0.8442, 0.1127], ["Mo", 0.3339, 0.5094, 0.0519], ["S", 0.0012, 0.1769, 0.9905], ["S", 0.0016, 0.1776, 0.1125], ["Mo", 0.5007, 0.8423, 0.0515], ["S", 0.1681, 0.5095, 0.9903], ["S", 0.1675, 0.5111, 0.1123], ["Mo", 0.5008, 0.3444, 0.0512], ["S", 0.1667, 0.0104, 0.9901], ["S", 0.1678, 0.0104, 0.1122], ["Mo", 0.6674, 0.6768, 0.0521], ["S", 0.3338, 0.3438, 0.9905], ["S", 0.3342, 0.3433, 0.1125], ["Mo", 0.8354, 0.0105, 0.0516], ["S", 0.5002, 0.6746, 0.9916], ["S", 0.5001, 0.6764, 0.1131], ["Mo", 0.6675, 0.178, 0.0514], ["S", 0.3349, 0.8435, 0.9901], ["S", 0.333, 0.8437, 0.1113], ["Mo", 0.8339, 0.511, 0.0515], ["S", 0.5015, 0.178, 0.9901], ["S", 0.5002, 0.1782, 0.1119], ["Mo", 0.0003, 0.8438, 0.0513], ["S", 0.6676, 0.5113, 0.9907], ["S", 0.6673, 0.5102, 0.1126], ["Mo", 0.0012, 0.3436, 0.0515], ["S", 0.6681, 0.0104, 0.9912], ["S", 0.668, 0.0113, 0.1119], ["Al", 0.2275, 0.8369, 0.7029], ["O", 0.4888, 0.868, 0.3036], ["O", 0.2804, 0.8312, 0.3853], ["O", 0.2318, 0.4107, 0.5299], ["O", 0.7314, 0.8522, 0.337], ["Al", 0.6103, 0.8763, 0.7735], ["Al", 0.2989, 0.3003, 0.689], ["Si", 0.3609, 0.2054, 0.5811], ["Al", 0.7197, 0.5793, 0.7682], ["Al", 0.0551, 0.3306, 0.6828], ["Al", 0.7936, 0.9432, 0.4885], ["O", 0.0365, 0.6364, 0.2563], ["O", 0.4101, 0.0983, 0.5985], ["Al", 0.1978, 0.9609, 0.815], ["O", 0.0969, 0.4344, 0.2368], ["O", 0.5644, 0.3247, 0.3465], ["O", 0.7226, 0.1576, 0.7724], ["Al", 0.5447, 0.0986, 0.8138], ["O", 0.7057, 0.5476, 0.5128], ["O", 0.0081, 0.7687, 0.3547], ["Al", 0.7272, 0.3449, 0.6194], ["O", 0.573, 0.9072, 0.6], ["O", 0.6672, 0.1095, 0.8669], ["O", 0.7656, 0.9518, 0.8125], ["O", 0.784, 0.75, 0.4137], ["Al", 0.0869, 0.719, 0.5155], ["O", 0.2015, 0.1569, 0.5568], ["O", 0.9086, 0.9475, 0.7292], ["Si", 0.6552, 0.5023, 0.35], ["O", 0.8808, 0.3696, 0.3704], ["O", 0.4185, 0.7089, 0.6753], ["O", 0.5512, 0.7001, 0.7613], ["O", 0.3954, 0.297, 0.6332], ["O", 0.1655, 0.9178, 0.7462], ["O", 0.2157, 0.1894, 0.458], ["O", 0.1283, 0.9983, 0.6528], ["Al", 0.1217, 0.177, 0.3993], ["O", 0.3835, 0.4841, 0.7125], ["O", 0.1424, 0.5064, 0.656], ["O", 0.2348, 0.7194, 0.4827], ["Al", 0.0193, 0.3878, 0.4123], ["O", 0.6407, 0.2677, 0.46], ["O", 0.0601, 0.9892, 0.8243], ["Al", 0.3137, 0.7469, 0.8047], ["Al", 0.3553, 0.7507, 0.3471], ["O", 0.4526, 0.0081, 0.2116], ["Al", 0.8376, 0.1913, 0.3511], ["O", 0.1474, 0.1894, 0.7326], ["O", 0.9646, 0.6624, 0.4687], ["Si", 0.1592, 0.5957, 0.2576], ["Al", 0.0618, 0.5786, 0.6219], ["O", 0.2053, 0.8052, 0.8402], ["O", 0.5915, 0.2678, 0.7891], ["Al", 0.3318, 0.3477, 0.4928], ["Al", 0.7029, 0.3121, 0.3969], ["Al", 0.8937, 0.8524, 0.3545], ["Al", 0.7118, 0.6277, 0.5766], ["O", 0.6674, 0.4685, 0.6139], ["O", 0.8763, 0.7125, 0.6143], ["Al", 0.6332, 0.3585, 0.5135], ["O", 0.7658, 0.0943, 0.4965], ["O", 0.3384, 0.6102, 0.8231], ["O", 0.2993, 0.0632, 0.3453], ["O", 0.3903, 0.2178, 0.7223], ["Al", 0.4431, 0.8571, 0.2345], ["Si", 0.3064, 0.8645, 0.4481], ["O", 0.6155, 0.8665, 0.2262], ["Al", 0.1338, 0.2845, 0.7884], ["Al", 0.5047, 0.8905, 0.6629], ["Al", 0.7131, 0.2954, 0.7388], ["O", 0.6966, 0.6305, 0.7033], ["O", 0.6789, 0.1329, 0.387], ["Al", 0.7944, 0.5705, 0.6669], ["Al", 0.8146, 0.1316, 0.8232], ["Al", 0.6752, 0.9332, 0.2919], ["O", 0.402, 0.9654, 0.6847], ["O", 0.9217, 0.8387, 0.2775], ["O", 0.9657, 0.2564, 0.573], ["O", 0.8889, 0.4784, 0.6427], ["Al", 0.0532, 0.8526, 0.6136], ["Al", 0.4253, 0.528, 0.7914], ["O", 0.2828, 0.3169, 0.3654], ["O", 0.1245, 0.7523, 0.6462], ["O", 0.3074, 0.3403, 0.8091], ["Al", 0.8029, 0.6272, 0.4524], ["O", 0.7632, 0.5699, 0.3033], ["O", 0.2024, 0.9362, 0.4513], ["Al", 0.6259, 0.7526, 0.3923], ["O", 0.7906, 0.4826, 0.7328], ["O", 0.2188, 0.607, 0.317], ["Al", 0.3816, 0.236, 0.3506], ["Al", 0.8587, 0.2607, 0.5257], ["O", 0.9779, 0.3896, 0.4791], ["O", 0.7985, 0.1086, 0.2924], ["Al", 0.9417, 0.6867, 0.2931], ["Al", 0.1287, 0.0187, 0.4988], ["O", 0.5488, 0.5605, 0.3585], ["O", 0.3715, 0.0965, 0.8246], ["Al", 0.8908, 0.8947, 0.7986], ["O", 0.2921, 0.703, 0.2218], ["O", 0.7205, 0.8097, 0.5383], ["Al", 0.1614, 0.5159, 0.4989], ["O", 0.1997, 0.4816, 0.4273], ["O", 0.5544, 0.8047, 0.8867], ["Al", 0.5454, 0.6472, 0.6899], ["Al", 0.3676, 0.5014, 0.397], ["O", 0.1076, 0.8745, 0.5467], ["O", 0.1358, 0.4145, 0.7441], ["O", 0.6337, 0.2377, 0.6736], ["Al", 0.2647, 0.5737, 0.7085], ["O", 0.6486, 0.9342, 0.7067], ["Si", 0.6807, 0.849, 0.5957], ["O", 0.4437, 0.4784, 0.4526], ["Al", 0.8289, 0.0223, 0.6871], ["O", 0.4754, 0.9112, 0.7973], ["Al", 0.4437, 0.1463, 0.6682], ["O", 0.1661, 0.2921, 0.6437], ["O", 0.4512, 0.3038, 0.53], ["O", 0.9658, 0.9926, 0.485], ["Al", 0.434, 0.2782, 0.791], ["O", 0.4604, 0.9683, 0.4657], ["O", 0.2367, 0.7067, 0.7413], ["O", 0.8878, 0.1997, 0.6885], ["O", 0.6077, 0.683, 0.618], ["O", 0.9893, 0.2207, 0.3889], ["O", 0.4396, 0.6901, 0.3886], ["O", 0.8247, 0.9518, 0.6254], ["O", 0.0477, 0.0056, 0.3759], ["O", 0.5537, 0.4735, 0.7963], ["O", 0.7337, 0.3039, 0.5542], ["O", 0.831, 0.7193, 0.8056], ["O", 0.6665, 0.8954, 0.437], ["O", 0.9902, 0.2282, 0.828], ["Al", 0.1635, 0.9207, 0.3776], ["O", 0.0897, 0.5844, 0.5544], ["O", 0.7356, 0.4944, 0.4033], ["Al", 0.1269, 0.2726, 0.5773], ["Al", 0.6322, 0.0398, 0.4474], ["Al", 0.0887, 0.0137, 0.7171], ["H", 0.6718, 0.9018, 0.195], ["H", 0.0012, 0.92, 0.2626], ["H", 0.5324, 0.0964, 0.2211], ["H", 0.9967, 0.3774, 0.2337], ["H", 0.632, 0.0304, 0.8908], ["H", 0.4741, 0.719, 0.8729], ["H", 0.1156, 0.7319, 0.8528], ["H", 0.6302, 0.785, 0.8886]]}, "structure_after_r2scan": {"lattice_angstrom": [[11.0, 0.0, 0.0], [-5.5, 9.526, 0.0], [0.0, 0.0, 25.501]], "sites_fractional": [["Mo", 0.143, 0.6528, 0.0406], ["S", 0.8098, 0.3201, 0.9796], ["S", 0.8097, 0.3205, 0.1021], ["Mo", 0.3101, 0.9865, 0.0404], ["S", 0.9767, 0.6531, 0.9791], ["S", 0.9765, 0.6534, 0.1018], ["Mo", 0.1427, 0.1526, 0.0404], ["S", 0.8089, 0.8194, 0.9793], ["S", 0.8105, 0.8199, 0.1021], ["Mo", 0.3081, 0.4849, 0.0415], ["S", 0.9759, 0.1528, 0.9793], ["S", 0.9769, 0.153, 0.1021], ["Mo", 0.4747, 0.8184, 0.0416], ["S", 0.1428, 0.4857, 0.9796], ["S", 0.1418, 0.4863, 0.1024], ["Mo", 0.4762, 0.3202, 0.0401], ["S", 0.1433, 0.9863, 0.979], ["S", 0.1433, 0.9861, 0.1016], ["Mo", 0.6428, 0.653, 0.0412], ["S", 0.3088, 0.3199, 0.9793], ["S", 0.3092, 0.3181, 0.102], ["Mo", 0.8105, 0.9864, 0.0409], ["S", 0.4737, 0.6507, 0.9811], ["S", 0.4755, 0.6519, 0.1029], ["Mo", 0.6428, 0.154, 0.0409], ["S", 0.3104, 0.8192, 0.9794], ["S", 0.3082, 0.8198, 0.1019], ["Mo", 0.8098, 0.4868, 0.0406], ["S", 0.4768, 0.1535, 0.979], ["S", 0.4758, 0.1544, 0.1014], ["Mo", 0.9765, 0.8197, 0.0403], ["S", 0.6433, 0.4876, 0.9792], ["S", 0.6428, 0.486, 0.1018], ["Mo", 0.9761, 0.3195, 0.0408], ["S", 0.6415, 0.9844, 0.981], ["S", 0.6434, 0.987, 0.1021], ["Al", 0.2249, 0.845, 0.7055], ["O", 0.492, 0.8751, 0.3027], ["O", 0.2878, 0.8436, 0.386], ["O", 0.2326, 0.417, 0.5326], ["O", 0.7362, 0.8632, 0.3396], ["Al", 0.6178, 0.8614, 0.7878], ["Al", 0.2961, 0.308, 0.6886], ["Si", 0.3645, 0.2326, 0.5863], ["Al", 0.7383, 0.5734, 0.769], ["Al", 0.053, 0.3453, 0.6891], ["Al", 0.7966, 0.9529, 0.4929], ["O", 0.0464, 0.6535, 0.2565], ["O", 0.4176, 0.1339, 0.6095], ["Al", 0.2109, 0.9739, 0.8189], ["O", 0.0928, 0.4402, 0.2395], ["O", 0.5724, 0.3367, 0.3481], ["O", 0.7472, 0.1643, 0.7834], ["Al", 0.5634, 0.1032, 0.813], ["O", 0.7038, 0.5552, 0.5159], ["O", 0.016, 0.7803, 0.3568], ["Al", 0.735, 0.3442, 0.6176], ["O", 0.5731, 0.9095, 0.6121], ["O", 0.6775, 0.1236, 0.8718], ["O", 0.7796, 0.951, 0.8242], ["O", 0.7893, 0.7573, 0.4151], ["Al", 0.0939, 0.727, 0.5189], ["O", 0.2019, 0.1646, 0.56], ["O", 0.9156, 0.9626, 0.7378], ["Si", 0.6644, 0.5146, 0.3528], ["O", 0.8842, 0.378, 0.3714], ["O", 0.4299, 0.7112, 0.6896], ["O", 0.5832, 0.6967, 0.7666], ["O", 0.3812, 0.3498, 0.626], ["O", 0.1721, 0.9322, 0.75], ["O", 0.2158, 0.1978, 0.4605], ["O", 0.1215, 0.9967, 0.6556], ["Al", 0.1271, 0.188, 0.4009], ["O", 0.3917, 0.4835, 0.718], ["O", 0.157, 0.5206, 0.6651], ["O", 0.2368, 0.7272, 0.4827], ["Al", 0.0248, 0.3997, 0.4131], ["O", 0.6323, 0.2743, 0.4593], ["O", 0.0676, 0.9872, 0.8346], ["Al", 0.3175, 0.7575, 0.8054], ["Al", 0.3601, 0.7605, 0.3477], ["O", 0.4526, 0.998, 0.2036], ["Al", 0.8427, 0.2002, 0.3522], ["O", 0.1587, 0.1945, 0.7386], ["O", 0.9655, 0.6698, 0.4745], ["Si", 0.163, 0.6041, 0.2582], ["Al", 0.0779, 0.5851, 0.6251], ["O", 0.2123, 0.8131, 0.8431], ["O", 0.5859, 0.2375, 0.769], ["Al", 0.3333, 0.3558, 0.4951], ["Al", 0.7064, 0.3203, 0.3983], ["Al", 0.8988, 0.8622, 0.3572], ["Al", 0.7118, 0.626, 0.5819], ["O", 0.6713, 0.4648, 0.617], ["O", 0.8797, 0.7119, 0.6156], ["Al", 0.6311, 0.3647, 0.5138], ["O", 0.7719, 0.106, 0.4967], ["O", 0.338, 0.6099, 0.804], ["O", 0.3057, 0.0765, 0.347], ["O", 0.3943, 0.2288, 0.7151], ["Al", 0.4486, 0.8564, 0.2332], ["Si", 0.3104, 0.8738, 0.4492], ["O", 0.6236, 0.8709, 0.2272], ["Al", 0.1464, 0.2882, 0.7944], ["Al", 0.5114, 0.8895, 0.6761], ["Al", 0.749, 0.2821, 0.7336], ["O", 0.7074, 0.6217, 0.7049], ["O", 0.6846, 0.1405, 0.3888], ["Al", 0.8064, 0.5652, 0.6685], ["Al", 0.8317, 0.1327, 0.8342], ["Al", 0.6795, 0.941, 0.2932], ["O", 0.4053, 0.9653, 0.6905], ["O", 0.9273, 0.8506, 0.2799], ["O", 0.9682, 0.2681, 0.5749], ["O", 0.8999, 0.4781, 0.6398], ["Al", 0.0542, 0.8549, 0.6153], ["Al", 0.4445, 0.524, 0.7904], ["O", 0.2888, 0.3278, 0.3677], ["O", 0.1275, 0.7575, 0.6484], ["O", 0.3238, 0.3447, 0.8119], ["Al", 0.8061, 0.6365, 0.456], ["O", 0.7723, 0.5822, 0.306], ["O", 0.2077, 0.947, 0.4527], ["Al", 0.6309, 0.7607, 0.3945], ["O", 0.8094, 0.4751, 0.7329], ["O", 0.2224, 0.6177, 0.3177], ["Al", 0.3898, 0.2489, 0.3539], ["Al", 0.8652, 0.272, 0.5258], ["O", 0.9831, 0.4008, 0.48], ["O", 0.8011, 0.1168, 0.2935], ["Al", 0.9502, 0.6998, 0.295], ["Al", 0.1328, 0.0281, 0.5021], ["O", 0.5564, 0.5709, 0.3616], ["O", 0.3883, 0.107, 0.8256], ["Al", 0.9028, 0.8939, 0.8054], ["O", 0.2971, 0.7022, 0.2212], ["O", 0.724, 0.8302, 0.5452], ["Al", 0.1673, 0.5242, 0.5008], ["O", 0.2049, 0.4914, 0.4289], ["O", 0.5629, 0.7679, 0.8698], ["Al", 0.5566, 0.6449, 0.6952], ["Al", 0.3719, 0.5113, 0.3993], ["O", 0.1169, 0.8837, 0.5494], ["O", 0.1325, 0.4107, 0.7508], ["O", 0.6517, 0.2299, 0.6703], ["Al", 0.2718, 0.5805, 0.7247], ["O", 0.6539, 0.9415, 0.721], ["Si", 0.6867, 0.8596, 0.604], ["O", 0.4458, 0.4873, 0.4552], ["Al", 0.8294, 0.0365, 0.6984], ["O", 0.4861, 0.9116, 0.8037], ["Al", 0.4659, 0.1468, 0.6764], ["O", 0.1387, 0.278, 0.6509], ["O", 0.4513, 0.3092, 0.5313], ["O", 0.9662, 0.9933, 0.4888], ["Al", 0.4471, 0.2747, 0.7858], ["O", 0.4648, 0.9747, 0.4675], ["O", 0.2289, 0.717, 0.7449], ["O", 0.8776, 0.2216, 0.6983], ["O", 0.6173, 0.6909, 0.624], ["O", 0.9952, 0.2321, 0.39], ["O", 0.4447, 0.6996, 0.389], ["O", 0.8257, 0.9657, 0.6364], ["O", 0.0529, 0.0165, 0.3778], ["O", 0.5715, 0.4615, 0.7965], ["O", 0.7363, 0.3111, 0.5516], ["O", 0.8497, 0.7176, 0.8056], ["O", 0.6695, 0.8997, 0.4408], ["O", 0.0085, 0.231, 0.8379], ["Al", 0.1701, 0.9334, 0.3794], ["O", 0.1057, 0.5954, 0.5573], ["O", 0.7442, 0.5054, 0.406], ["Al", 0.1292, 0.2812, 0.5823], ["Al", 0.6359, 0.0449, 0.4485], ["Al", 0.0913, 0.0217, 0.7193], ["H", 0.6807, 0.9038, 0.1961], ["H", 0.0062, 0.9336, 0.2658], ["H", 0.5245, 0.0924, 0.2109], ["H", 0.994, 0.3902, 0.2324], ["H", 0.642, 0.0753, 0.9047], ["H", 0.4784, 0.6827, 0.8801], ["H", 0.1152, 0.7404, 0.8481], ["H", 0.6423, 0.7685, 0.8866]]}, "definitions": "The barrier for holes is the channel's valence edge less the insulator's, and that for electrons is the insulator's conduction edge less the channel's. By our own rule, the glass's valence edge passes over one filled level for every 20 anions, which in oxides usually puts it 0.2 to 0.7 eV under the highest, and with nitrogen can put it further. Its conduction edge passes over up to as many empty levels that are spread over fewer than ten atoms.", "run_times": ["r²SCAN and HSE06 on the channel in our DFT code, 2 runs (3 to 12 atoms): 8 to 30 s each on 16 vCPUs (AMD EPYC, Intel Xeon).", "melt, quench and vibrations of the glass with PET-MAD, 6 runs (125 atoms): 2,697 to 4,099 s each on 4 vCPUs (AMD EPYC).", "r²SCAN relaxation of the glass in our DFT code, 6 runs (125 atoms): 99 to 333 s each on 16 vCPUs (AMD EPYC, Intel Xeon).", "levels of the glass in our DFT code, once with HSE06 and twice with dielectric-dependent PBE0, 6 runs (125 atoms): 133 to 356 s each on 16 vCPUs (AMD EPYC, Intel Xeon).", "melt and quench of the film with PET-MAD, 16 runs (147 atoms): 881 to 2,013 s each on 4 vCPUs (Intel Xeon).", "relaxation of the sheet on the film with PET-MAD and D3, 16 runs (183 atoms): 422 to 798 s each on 4 vCPUs (AMD EPYC).", "r²SCAN+rVV10 relaxation of the stack in our DFT code, 16 runs (183 atoms): 65 to 716 s each on 16 vCPUs (AMD EPYC, Intel Xeon)."]}